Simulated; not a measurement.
{"formula": "La3Y3Si4", "space_group": "Amm2", "property": "magnetic ground state among collinear orders", "method": {"name": "r²SCAN", "program": "dft", "known_error": "On metals with no moment on V to Ni or in an f shell in our tests, it told rightly whether a magnet has a net moment or is an antiferromagnet in 4 of 7, gave moments to 7 of 18 that have no magnetic order, and made weak magnets' moments several times too large. Its competing phases and elements may have used any of our builds. Put on one zero, their energies agreed within 0.13 meV per atom in nine of ten, but about one magnetic run in fifty ended in another state."}, "notes": ["The moments are spins alone, and a site's is that within a sphere whose radius is about 0.4 of its atom's shortest bond.", "A label such as La1 counts that element's sites, in the structure's order.", "The polarisation is averaged over about 0.1 eV."], "caution": "Some of these results are doubtful; see the notes after them.", "structure": {"cell": {"a": 4.258, "b": 10.642, "c": 11.318}, "sites": [["La", "2a", 0, 0, 0], ["La", "4e", 0.5, 0.2288, 0.0813], ["Y", "2a", 0, 0, 0.6517], ["Y", "4d", 0, 0.1756, 0.3401], ["Si", "2b", 0.5, 0, 0.2433], ["Si", "2b", 0.5, 0, 0.4581], ["Si", "4e", 0.5, 0.1136, 0.818]], "relaxed_in": "r²SCAN", "starting_structure": "a calculated one from the Alexandria database"}, "values": {"magnetic_order": "ferromagnetic", "kind_of_order_is_decided_in_this_method": false, "net_moment_μB_per_formula_unit": 1.1, "magnetisation_T": 0.05, "site_moments_μB": {"La1": 0.04, "La2": 0.08, "Y1": 0.11, "Y2": 0.06}, "spin_polarisation_at_fermi_level_percent": 0, "list_of_orders": [{"order": "parallel spins", "energy_meV_per_magnetic_atom": 0}, {"order": "no moments", "energy_meV_per_magnetic_atom": 4.6}]}, "ground_state": {"method": "r²SCAN", "program": "dft", "energy_above_hull_meV_per_atom": 94}, "notes_on_the_results": {"notes": ["By their coarse meshes of k-points, the list's energies can be several meV off.", "The magnetic order is undecided, since the lowest states are too close to rank with confidence. One of them has no moments, and the values are for another. DFT often gives a metal weak moments that the real one lacks, so this one's may not be real.", "No state is clearly lower than this one, of those found from six collinear starts. The list's distances and energies, per magnetic atom, are from rougher runs with fewer k-points, on the structure relaxed from parallel spins. With the two compared states relaxed and with the full k-points, the best other state lies 2.9 meV per magnetic atom higher. One rougher run, whose opposed spins are slight within the atomic spheres, ended 0.7 meV per magnetic atom below parallel spins, and isn't counted among the other states. The atoms that count as magnetic here are 2/3 of the La and all of the Y."]}}